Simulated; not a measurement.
{"formula": "Ge8Se7S", "space_group": "P-1", "property": "vacancy", "of": {"defect": "Ge vacancy", "site": ["Ge", "2i", 0.088, 0.2162, 0.1227], "charge": 0}, "method": {"name": "r²SCAN+rVV10 supercell, relaxed in a fixed cell", "program": "dft", "known_error": "In 25 pure metals the vacancy's energy was 0.3 eV from the measured one on average and up to 1.1 eV off, and five vacancies other than O's in compounds with a gap were 0.2 to 1.1 eV too low; no alloy or metallic compound was checked, and of magnetic compounds only two oxides, whose O vacancies were 0.3 and 0.9 eV too high."}, "notes": ["It is in a supercell of 96 atoms that repeats every 12.4 Å.", "This functional tends to spread holes that may really be localised, with a distortion and a deep level, and no starting structure was made to localise a single one.", "Only the neutral defect was calculated, though in a crystal with a gap a charged one may cost less.", "An element's sites are numbered in the order in which the structure lists them."], "caution": "Some of these results are doubtful; see the notes after them.", "structure": {"cell": {"a": 8.805, "b": 8.805, "c": 11.539, "alpha": 73.81, "beta": 73.65, "gamma": 62.17}, "sites": [["Ge", "2i", 0.088, 0.2162, 0.1227], ["Ge", "2i", 0.0898, 0.4721, 0.6256], ["Ge", "2i", 0.1533, 0.0244, 0.8768], ["Ge", "2i", 0.1587, 0.7781, 0.3762], ["Ge", "2i", 0.3332, 0.7267, 0.6297], ["Ge", "2i", 0.3495, 0.4641, 0.1214], ["Ge", "2i", 0.4004, 0.2845, 0.8785], ["Ge", "2i", 0.409, 0.0274, 0.3754], ["Se", "2i", 0.0305, 0.5211, 0.1459], ["Se", "2i", 0.1023, 0.0964, 0.3512], ["Se", "2i", 0.1471, 0.1537, 0.6481], ["Se", "2i", 0.2808, 0.7701, 0.1469], ["Se", "2i", 0.358, 0.3437, 0.3496], ["Se", "2i", 0.3936, 0.4076, 0.6505], ["Se", "2i", 0.4698, 0.9778, 0.8529], ["S", "2i", 0.2156, 0.7361, 0.8467]], "relaxed_in": "r²SCAN+rVV10", "starting_structure": "an ordered model of a disordered alloy, made by putting other elements into a structure from the Materials Project or the Crystallography Open Database and relaxing it with the learned potential PET-OMat"}, "values": {"formation_energy_with_its_atom_put_in_its_element_eV": 1.27, "the_same_with_no_atom_moved_eV": 1.66, "element_as": "Ge (space group Fd-3m)", "change_of_net_moment_muB": 0.0}, "ground_state": {"method": "r²SCAN+rVV10", "program": "dft", "energy_above_hull_meV_per_atom": 30, "magnetic_order": "none"}, "notes_on_the_results": {"notes": ["Of the sites that DFT relaxed, the cheapest is Ge1.", "Relaxing moves the nearest atoms: 1 S by 0.10 Å outwards; 2 Se by 0.06 to 0.20 Å inwards.", "The crystal's gap in r²SCAN+rVV10 is 1.07 eV, and the vacancy leaves 2.0 holes in the valence band or near it. Electrons or holes crowd the band of so small a cell, and an estimate of that, 0.12 eV, has been taken off the energy. Even so, the vacancy's energy can lie 0.5 eV from a lone one's.", "A learned potential (PET-OMat) gave DFT its first guesses. It also pushed the atoms around this vacancy to look for other minima, and found four low ones. None of those led DFT to a clearly lower form. Nine further starting structures for DFT, on three of the sites, had a new bond between two of the vacancy's anions. Those gave no clearly lower form. Also relaxed: Ge3 from its first guess, 0.01 eV higher (its largest move is Se's 0.22 Å); Ge7 from its first guess, 0.03 eV higher (its largest move is Se's 0.25 Å); Ge4 from its first guess, 0.03 eV higher (its largest move is Se's 0.23 Å); Ge6 from its first guess, 0.03 eV higher; Ge8 from its first guess, 0.04 eV higher; Ge2, 0.05 eV higher; Ge5 from its first guess, 0.05 eV higher; Ge5 from a pushed guess, 0.12 eV higher; Ge6 from a pushed guess, 0.17 eV higher; Ge1 from a pushed guess, 0.20 eV higher; Ge8 from a pushed guess, 0.23 eV higher; Ge4 from a pushed guess, 0.24 eV higher; and 7 more.", "The crystal lies above a mixture that has elemental Ge, so Ge's chemical potential in it may be above the element's, which would raise the energy by as much.", "The remaining notes are on the crystal's structure and ground state.", "At its size, the gap in r²SCAN+rVV10 is typically 20 to 40% too narrow, by our tests, and can be under half the real one."]}, "run_times": {"this_property": ["The learned potential PET-OMat, relaxations of a supercell with a vacancy (95 atoms, 8 defect positions): 3.0 min on 16 vCPUs (AMD EPYC).", "r²SCAN+rVV10 relaxation in a fixed cell, 31 runs (4 k-points): from 98 s (95 atoms, 5 steps) to 2.9 min (95 atoms, 9 steps) on 16 vCPUs (AMD EPYC), summing to 66 min.", "r²SCAN+rVV10 single point, 83 runs: from 17 s (32 atoms, 12 k-points) to 3.4 min (95 atoms, 4 k-points, spin-polarised) on 16 vCPUs (AMD EPYC), summing to 2.8 h.", "Together these used 63 vCPU-hours.", "Its runs, timed or not, include those on the perfect crystal, but not any shared ones behind its element's energy."]}}